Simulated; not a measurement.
{"formula": "ScIrZnGa", "space_group": "F-43m", "property": "Mössbauer parameters", "of": {"nucleus": "193Ir"}, "method": {"name": "r²SCAN", "program": "dft", "known_error": "In our tests its isomer shifts missed 7 measured ones by 0.12 mm/s on average, of a range of 2.5, but none was in an alloy."}, "notes": ["The parameters are for atoms at rest. They are calculated with harder PAW data than usual. Velocities are for the γ ray of 73 keV.", "The isomer shift is against Ir metal, from the density at the nucleus by a straight line that is fitted to the measured shifts of 7 sites. So few sites make the known error itself unsure, and five of them are complex ions, which we calculated in salts of our own choice.", "The values leave out spin–orbit coupling."], "structure": {"cell": {"a": 6.222}, "sites": [["Sc", "4a", 0, 0, 0], ["Ir", "4b", 0.5, 0.5, 0.5], ["Zn", "4c", 0.25, 0.25, 0.25], ["Ga", "4d", 0.75, 0.75, 0.75]], "relaxed_in": "r²SCAN", "starting_structure": "a calculated one from the Alexandria database"}, "values": {"sites": {"Ir": {"isomer_shift_mm_per_s": -0.22, "quadrupole_splitting_mm_per_s": 0}}}, "ground_state": {"method": "r²SCAN", "program": "dft", "energy_above_hull_meV_per_atom": 92, "magnetic_order": "none"}, "notes_on_the_results": {"notes": ["By Löwdin's projections, Ir's d orbitals hold 8.21 electrons. These counts move charge from anions to cations, so they compare only between sites with like neighbours, and to about 0.03 electron."]}, "run_times": {"this_property": ["r²SCAN single point with electric field gradients, 2 runs (4 atoms, 800 eV cutoff): 45 s (19×19×19 k-mesh) and 1.7 min (26×26×26 k-mesh) on 4 vCPUs (AMD EPYC).", "r²SCAN single point (4 atoms, 15×15×15 k-mesh): 17 s on 4 vCPUs (Intel Xeon).", "Together these used 11 vCPU-minutes."]}}